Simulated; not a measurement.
{"formula": "ZnSnF4", "space_group": "P-1", "property": "Bader charges", "method": {"name": "r²SCAN, with Bader's analysis of the density", "program": "our DFT code", "known_error": "In our tests on over 100 crystals, our DFT code's and VASP's mean charges of an element differed by 0.01 e in the median, and by about 0.3 e at most, in perchlorates, where our DFT code's match a calculation with all the electrons."}, "notes": ["A Bader charge is not an oxidation state: in a salt it's usually smaller, and in an alloy it also counts how the atoms share the space.", "Our own script averages the atoms' charges, and gives any maximum of the density on a bond between two like atoms of a non-metal or metalloid to those atoms.", "The values leave out spin–orbit coupling.", "The remaining notes are on the crystal's structure and ground state.", "The gap of a halide in r²SCAN is typically 25 to 35% too narrow, by our tests."], "values": {"mean_charges_e": {"Zn": 1.53, "Sn": 1.62, "F": -0.79}, "mean_basin_volumes_Å3": {"Zn": 8.6, "Sn": 20.2, "F": 13.2}}, "structure": {"cell": {"a": 5.021, "b": 5.444, "c": 6.663, "alpha": 72.8, "beta": 70.86, "gamma": 89.57}, "sites": [["Zn", "1a", 0, 0, 0], ["Zn", "1e", 0.5, 0.5, 0], ["Sn", "2i", 0.2309, 0.7327, 0.5659], ["F", "2i", 0.0203, 0.9731, 0.3089], ["F", "2i", 0.1816, 0.4533, 0.3058], ["F", "2i", 0.236, 0.3486, 0.88], ["F", "2i", 0.3481, 0.829, 0.8787]], "relaxed_in": "r²SCAN", "starting_structure": "a calculated one from the Alexandria database"}, "ground_state": {"method": "r²SCAN", "program": "our DFT code", "energy_above_hull_meV_per_atom": 17, "magnetic_order": "none"}, "run_times": {"this_property": ["Our DFT code, r²SCAN single point with Bader charges (12 atoms, 270 k-points): 12 s on 16 vCPUs (AMD EPYC)."]}}